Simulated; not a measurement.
{"formula": "VO2", "space_group": "C2/m", "property": "magnetic ground state among collinear orders", "method": {"name": "r²SCAN+U (U = 1 eV on V)", "program": "dft", "known_error": "On oxides and halides with a U in our tests, it told rightly whether a magnet has a net moment or is an antiferromagnet in 158 of 184, missed measured ordered moments by 0.3 μB on average, and gave an order to 10 of 11 that really have none. Its competing phases and elements may have used one too. Put on one zero, their energies agreed within 0.13 meV per atom in nine of ten, but about one magnetic run in fifty ended in another state."}, "notes": ["The moments are spins alone, and a site's is that within a sphere whose radius is about 0.4 of its atom's shortest bond.", "A label such as V1 counts that element's sites, in the structure's order.", "The polarisation is averaged over about 0.1 eV.", "A real form can lie above another if it is made at high pressure or temperature. DFT can also misrank two forms, as r²SCAN puts rutile above anatase, and hcp Co above bcc.", "A U can give moments to a compound with one d electron that really has none, as it does the metal SrVO₃, and VO₂, whose ions really pair."], "caution": "Some of these results are doubtful; see the notes after them.", "structure": {"cell": {"a": 12.042, "b": 3.653, "c": 6.475, "beta": 106.49}, "sites": [["V", "4i", 0.1015, 0, 0.1848], ["V", "4i", 0.1923, 0, 0.7672], ["O", "4i", 0.0604, 0, 0.8724], ["O", "4i", 0.1337, 0, 0.5066], ["O", "4i", 0.2691, 0, 0.1581], ["O", "4i", 0.3623, 0, 0.7895]], "relaxed_in": "r²SCAN+U (U = 1 eV on V)", "starting_structure": "a measured one from the Crystallography Open Database"}, "values": {"magnetic_order": "ferromagnetic", "kind_of_order_is_decided_in_this_method": true, "net_moment_μB_per_formula_unit": 1.0, "magnetisation_T": 0.34, "site_moments_μB": {"V1": 1.05, "V2": 0.61, "O1": -0.08, "O2": -0.11, "O4": -0.09}, "spin_polarisation_at_fermi_level_percent": 100, "whole_band_gap_of_the_insulating_spin_eV": 3.87, "list_of_orders": [{"order": "parallel spins", "energy_meV_per_magnetic_atom": 0}, {"order": "spins opposed in none of the V1–V1 pairs at 2.90 Å, all of the V1–V2 pairs at 3.03 Å, none at 3.62 Å, none at 3.64 Å and none of the V1–V1 pairs at 3.65 Å", "energy_meV_per_magnetic_atom": 5.6}, {"order": "spins opposed in none of the V1–V1 pairs at 2.90 Å, none of the V1–V2 pairs at 3.03 Å, all at 3.62 Å, none at 3.64 Å and none of the V1–V1 pairs at 3.65 Å", "energy_meV_per_magnetic_atom": 19.0}, {"order": "spins opposed in all of the V1–V1 pairs at 2.90 Å, half of the V1–V2 pairs at 3.03 Å, all at 3.62 Å, all at 3.64 Å and all of the V1–V1 pairs at 3.65 Å", "energy_meV_per_magnetic_atom": 75}]}, "ground_state": {"method": "r²SCAN+U", "program": "dft", "energy_above_hull_meV_per_atom": 8}, "notes_on_the_results": {"notes": ["By their coarse meshes of k-points, the list's energies can be several meV off.", "The crystal lies 8 meV per atom above another structure of this formula, one from our own calculations in space group P2_1/c.", "The pairs that O bridges at over 140° are V–O–V at 3.62 Å (166°) and 3.65 Å (145 to 154°).", "This is the lowest state found from 26 collinear starts. The list's distances and energies, per V, are from rougher runs with fewer k-points, on the structure relaxed from parallel spins. The list leaves out further states, from +20 up.", "The electrons with a U may settle in several states, and this is the lowest that a search found in this cell.", "It is a half-metal, with its gap in the minority spin.", "The crystal comes out as a metal with its U, which suits insulators: a U favours moments, and an order of charges or orbitals that would open a gap can be missed."]}}